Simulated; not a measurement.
{"formula": "Rb3OI", "space_group": "P6_3/mmc", "property": "large polarons", "method": {"name": "r²SCAN+rVV10, by Fröhlich's model and Feynman's solution of it, from the band masses, the Born charges and the vibrations at Γ, with the response to a field in r²SCAN", "program": "dft", "known_error": "In our tests on six simple semiconductors and halides, the electrons' coupling lay within 20% of the value that follows from measurements in five (listed by Devreese, arXiv:cond-mat/0004497) and was half of it in CuCl (whose measured phonon we took from memory), and holes, edges of d or f bands and compounds of Pb, Bi or Po weren't tested."}, "notes": ["Spin–orbit coupling is left out. Where an edge is made of the levels of I, other than s levels, it can change that carrier's mass severalfold, and the other values change with the mass.", "Masses are in electron masses, at the polar phonons' energy from each band edge, and α is the Fröhlich coupling. The model leaves out short-range forces, which can trap a carrier whatever its α."], "caution": "Some of these results are doubtful; see the notes after them.", "structure": {"cell": {"a": 7.791, "c": 19.531}, "sites": [["Rb", "6h", 0.4833, 0.9666, 0.25], ["Rb", "12k", 0.166, 0.332, 0.0812], ["O", "2a", 0, 0, 0], ["O", "4f", "1/3", "2/3", 0.1599], ["I", "2b", 0, 0, 0.25], ["I", "4f", "1/3", "2/3", 0.5854]], "relaxed_in": "r²SCAN+rVV10", "starting_structure": "a calculated one from the Materials Project"}, "values": {"electron_frohlich_coupling": 3.04, "electron_polaron_binding_meV": 75, "electron_polaron_mass_m_e": 0.62, "hole_frohlich_coupling": 10.1, "hole_polaron_binding_meV": null, "hole_polaron_mass_m_e": null, "mean_longitudinal_polar_phonon_meV": 24}, "ground_state": {"method": "r²SCAN+rVV10", "program": "dft", "energy_above_hull_meV_per_atom": 0, "magnetic_order": "none"}, "notes_on_the_results": {"notes": ["ε∞ is 3.04 and ε₀ is 8.41, and 1/ε∞ − 1/ε₀, as a mean over directions, is 0.210. The longitudinal polar modes that screen most lie between 9 and 38 meV. One mean stands for them only roughly.", "Electrons, at Γ: the conductivity mass is 0.33, and α uses ⟨√m⟩² = 0.33. Summed over the polar modes, α is 3.04, and with a mean phonon of 24 meV the length √(ħ/2mω) is 22.1 Å. The polaron is bound by 75.0 meV, and its mass is 0.62.", "Holes, at Γ: the conductivity mass is 5.0, and α uses ⟨√m⟩² = 3.6. Summed over the polar modes, α is 10.06, and with a mean phonon of 24 meV the length √(ħ/2mω) is 6.7 Å. The polaron is bound by 322 meV, and its mass is 2200. With the band's anisotropy, the coupling is taken to add to the polaron's mass as α = 13.19 would in a round band. By direction and band, the masses run from about 0.99 to 3.8 or more, so one mass stands for them only roughly. The polaron's binding and mass count as no value, since so strongly coupled a carrier may well trap itself and hop, which a large polaron's model doesn't describe.", "With so narrow a calculated gap, ε∞ and a light band's mass can be far off, and the polarons' values with them.", "The remaining notes are on the crystal's structure and ground state.", "At its size, the gap in r²SCAN+rVV10 is typically 20 to 40% too narrow, by our tests, and can be under half the real one."]}, "run_times": {"this_property": ["r²SCAN+rVV10 finite-difference Γ-point phonons with their ground state (30 atoms, 32 k-points): 12 min on 16 vCPUs (Intel Xeon).", "r²SCAN DFPT permittivity and Born charges with their ground state (30 atoms, 32 k-points, further k-points of its own for the field's response): 81 s on 16 vCPUs (AMD EPYC).", "r²SCAN+rVV10 single point with band energies (30 atoms, 18 k-points, bands at 42 k-points): 60 s on 16 vCPUs (Intel Xeon).", "Together these used 3.7 vCPU-hours."]}}